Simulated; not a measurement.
{"formula": "InPSeS3", "space_group": "P1", "property": "band gap", "method": {"name": "HSE06, without phonons or spin–orbit coupling, but for the values that name the coupling", "program": "dft", "known_error": "In our tests on 150 semiconductors to which it gave 1 to 4 eV, HSE06 missed the measured gap by 0.3 eV on average, and was up to about 1 eV too narrow in ionic ones."}, "notes": ["Coordinates of k are in the reciprocal axes of the conventional cell."], "values": {"band_gap_eV": 3.09, "gap_type": "indirect", "valence_top_at": "zone-boundary point k = (0.5, −0.5, 0)", "conduction_bottom_at": "Γ", "least_direct_gap_eV": 3.26, "least_direct_gap_at": "zone-boundary point k = (0.5, −0.5, 0)", "band_gap_with_spin_orbit_eV": 3.09}, "structure": {"cell": {"a": 5.692, "b": 5.763, "c": 6.046, "alpha": 117.24, "beta": 117.59, "gamma": 90.48}, "sites": [["In", "1a", 0, 0, 0], ["P", "1a", 0.2583, 0.7604, 0.5043], ["Se", "1a", 0.8713, 0.4353, 0.2512], ["S", "1a", 0.1811, 0.1072, 0.7406], ["S", "1a", 0.3733, 0.835, 0.2628], ["S", "1a", 0.5641, 0.6363, 0.7363]], "relaxed_in": "r²SCAN+rVV10", "starting_structure": "a calculated one from the Open Quantum Materials Database"}, "ground_state": {"method": "r²SCAN+rVV10", "program": "dft", "energy_above_hull_meV_per_atom": 26, "band_gap_eV": 2.42, "magnetic_order": "none"}, "notes_on_the_results": {"notes": ["Spin–orbit coupling doesn't change the gap in r²SCAN on this structure, and so is taken not to change HSE06's."]}, "run_times": {"this_property": ["HSE06 single point with band energies (6 atoms, 4×4×4 k-mesh, bands at 1 k-point): 17 s on 16 vCPUs (AMD EPYC).", "r²SCAN single point, 2 runs (6 atoms): 10 s (4×4×4 k-mesh) and 26 s (294 k-points) on 4 vCPUs (AMD EPYC).", "r²SCAN single point with band energies (6 atoms, 4×4×4 k-mesh, bands at 246 k-points): 13 s on 16 vCPUs (AMD EPYC).", "r²SCAN single point with band energies, 2 runs (6 atoms, 4×4×4 k-mesh): 11 s (bands at 15 k-points) and 16 s (bands at 44 k-points) on 4 vCPUs (AMD EPYC).", "r²SCAN+SOC single point with band energies (6 atoms, 4×4×4 k-mesh, with a search for the band edges over many further k-points): 23 s on 16 vCPUs (AMD EPYC).", "Together these used 18 vCPU-minutes.", "Of these, the runs added for a study of the band edges with spin–orbit coupling (methods run: r²SCAN, r²SCAN+SOC) used 14 vCPU-minutes.", "A calculation may also rest on runs that weren't added for it."]}}